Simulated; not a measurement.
{"formula": "La3AuSnS7", "space_group": "P6_3", "property": "band gap under pressure", "method": {"name": "r²SCAN, from cells of slightly less and more volume with the shape and atoms relaxed, at 0 K", "program": "dft", "known_error": "In our tests of r²SCAN on nine mostly stiff crystals without moments, the gap's dE/d ln V was on average 1.0 eV from the measured one and its dE/dP 7 meV per GPa, though a soft crystal's error per GPa can be many times that."}, "notes": ["The slopes leave out spin–orbit coupling, which can change them.", "The remaining notes are on the crystal's structure and ground state.", "The gap in r²SCAN is typically 20 to 30% too narrow, by our tests."], "caution": "Some of these results are doubtful; see the notes after them.", "structure": {"cell": {"a": 10.453, "c": 6.091}, "sites": [["La", "6c", 0.1312, 0.3579, 0], ["Au", "2a", 0, 0, 0.0366], ["Sn", "2b", "1/3", "2/3", 0.4216], ["S", "2b", "1/3", "2/3", 0.8089], ["S", "6c", 0.0947, 0.5776, 0.2548], ["S", "6c", 0.0996, 0.2656, 0.523]], "relaxed_in": "r²SCAN", "starting_structure": "a guess, made by putting other elements into another crystal's structure, and relaxing or resizing it with learned potentials"}, "values": {"gap_slope_with_pressure_meV_per_GPa": 2.8, "gap_slope_with_log_volume_eV": -0.17, "least_direct_gap_slope_with_log_volume_eV": -0.22, "hydrostatic_bulk_modulus_GPa": 62.0}, "ground_state": {"method": "r²SCAN", "program": "dft", "energy_above_hull_meV_per_atom": 0, "band_gap_eV": 2.26, "band_gap_with_spin_orbit_eV": 2.19, "magnetic_order": "none"}, "notes_on_the_results": {"notes": ["With 2% less and more volume (steps of 0.02 in ln V), and the shape and atoms relaxed, the pressure changes by +1.30 and −1.18 GPa, which is a bulk modulus of 62.0 GPa. Each 1% of volume changes a by 0.30% and c by 0.41%.", "The r²SCAN gap changes by +3 meV when squeezed and by −4 meV when stretched, so dE/d ln V is −0.17 eV and dE/dP is 2.8 meV per GPa.", "The least direct gap changes by +5 meV when squeezed and by −4 meV when stretched, so its dE/d ln V is −0.22 eV and its dE/dP is 3.6 meV per GPa.", "A slope of under 1 eV in the volume is within the method's error, so even its sign is unsure."]}, "run_times": {"this_property": ["r²SCAN relaxation in a fixed cell, 7 runs (24 atoms, 96 k-points): from 16 s (1 step) to 42 s (5 steps) on 16 vCPUs (AMD EPYC), summing to 3.6 min.", "r²SCAN single point with band energies, 3 runs (24 atoms, 36 k-points, bands at 34 k-points): 23 to 29 s each on 16 vCPUs (AMD EPYC), summing to 77 s.", "Together these used 78 vCPU-minutes."]}}